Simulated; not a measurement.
{"property": "core-level binding energies and their shifts (XPS)", "surface": "hydroxylated hexagonal La₂O₃(0001), with 10.0 OH per nm²", "species": "B2H6 (diborane), after a reaction on the surface. 1 of its B is bonded to 1 O of the surface; 1 of its H is bonded to 1 La of the surface. It has rearranged. Within the adsorbate 1 B–H bond opened. Within the slab 1 O–H bond opened and 1 O–H bond formed.", "structure_from": "r²SCAN+rVV10 in our DFT code relaxed it, after a search with a learned potential. That search was for the whole adsorbate and met this product on the way, so other products may lie lower, and the barrier to it wasn't calculated. In that functional it lies at -1.76 eV from the clean slab and the free adsorbate.", "series": ["Core levels of the products of the adsorption of B2H6 on hydroxylated crystalline oxides, changing the oxide"], "slab": "The slab was cut from the bulk crystal, with 2 layers of five planes, of which the lowest is held. Water was split on it, at places that were sought with the learned potential PET-MAD and ranked in r²SCAN+rVV10. Its top layer is an oxyhydroxide, with one OH in twelve buried. Its back is bare and relaxed. Here its cell has 60 O, 36 La, 18 H and 2 B in all, on 1.20 nm², which makes 0.83 of the added species per nm². The ending has many forms. This is the lowest that a search found in this cell, and an adsorbate may bring about a lower one. The clean face is metastable, as a rearranged form of a slab of 108 atoms lies about 0.2 eV lower in r²SCAN+rVV10.", "definition": "A binding energy is the energy that takes one electron out of that atom's core shell, with the other electrons relaxed and the nuclei held, as in the main line of an X-ray photoelectron spectrum (XPS). It counts from the clean face's vacuum level, with the substrate's own lines held where they are on the clean face, as spectra are aligned in practice. A measured spectrum counts from the sample's Fermi level, and so lies several eV lower, so it's the distances between the lines here, the substrate's included, that compare with one. A shift is this line less the other, so that a positive one is a higher binding energy. Its initial-state part is the change in the depth of the shell's Kohn–Sham level without a hole, and its final-state part is the rest, which is negative where the hole is better screened. Satellites, multiplets and vibrations are left out.", "method": "Plane-wave PAW DFT in VASP 6.6.1, in r²SCAN, HSE06 and PBEsol, all on that one structure, with a cutoff of 450 eV, real-space projectors, Gaussian smearing of 0.05 eV, the Γ point, and the Coulomb kernel cut off across the vacuum. The PAW files are O, La, H and B. Each energy is the difference of two self-consistent total energies, with and without the hole (ΔSCF). The hole is spherical and has no spin, and the rest of the core is frozen. The runs have no spin. The electron leaves the slab. Our own classical correction turns the thin slab, with a hole in every cell, into a thick solid with one hole. It treats the hole as a charge in a layered dielectric (after Komsa and Pasquarello, Phys. Rev. Lett. 110, 095505, 2013), whose permittivity is the slab's own answer to a field in r²SCAN. With a hole the bands' fillings are held, with few or no empty bands, so VASP's warnings of too few bands and of their order are expected. The energy is minimised until a step gains under 3 meV, or for at most 16 steps (twice, if those still gain over 30), in PBEsol from the ground state's orbitals, and then in each other functional from the last one's. That aims at the state which grows out of the ground state, though where the hole pulls an empty level down, electrons can drift into it. Charges are Bader's, from critic2, and count the hole's own. They're only a rough guide to a shift, since a hole makes its atom's basin swell, and the border between two atoms of one element moves easily. So a species' gain of Bader electrons overstates what the hole draws from the slab, most of all where its atom is bonded to the surface. A bond here is a distance within about 0.4 Å of the sum of two covalent radii.", "scale": "The calculation gives only differences, so each functional is made to match one measured line of each element, which no shift depends on: B 1s at 199.98 eV in BCl3 gas (as given by Beach, 1985); O 1s at 539.9 eV in H2O gas (as given by Ozaki et al., 2016).", "known_errors": "Our lab check was on OH, water and small molecules on oxides, half of them on TiO₂. r²SCAN missed 14 measured shifts between two lines of one element in one sample by 0.30 eV on average, or 11% of their mean size (HSE06 by 0.31 eV and PBEsol by 0.29 eV), and by 1.1 at most, and had the right sign in 14 of the 14 of 0.2 eV or more. It missed 4 distances between lines of unlike elements by 0.34 eV on average, or 0.16% (HSE06 by 0.26 eV and PBEsol by 0.53 eV), and by 0.5 at most. That met our own marks. It had no case like this one, with such a species on this sort of substrate, so these values' errors may be larger. On the molecules by which we chose the PAW files, r²SCAN's shifts differed on average from those of all-electron PySCF, whose whole core relaxes, by 0.10 eV for B (3%; 5 molecules; 0.12 eV in the final-state part alone) and 0.03 eV for O (2%; 8 molecules; 0.05 eV in the final-state part alone). In tests on a few insulators and semiconductors, a line moved by 0.03 eV on average and 0.16 at most with the holes twice as far apart, at the same coverage (21 holes, in PBEsol); by 0.03 eV on average and 0.10 at most with a thicker slab (9 holes, in PBEsol); by 0.01 eV on average and 0.08 at most with a finer k-mesh (15 holes, in PBEsol); by 0.03 eV on average and 0.13 at most with a cutoff of 600 eV and exact projectors (9 holes, in r²SCAN). Between our thin slabs of one compound, the distance of the substrate's own lines from each other varies by up to about 0.4 eV (0.7 in SrTiO₃). No shift of a surface species from a free molecule was checked against measurements, and such a one also has the error of the face's vacuum level. The lines are for this coverage, and include the field of the species in the other cells. In three PBEsol tests outside metals, a quarter of the coverage moved a line by 0.14 to 0.37 eV, or 14 to 27% of the species' change to the vacuum level. A line also depends on its structure: bonds 0.02 Å shorter moved one molecule's Hf 4f by 0.22 eV.", "not_calculated": "La's line, which charge transfer splits in two.", "substrate": {"about": "Its own lines are of a hole on one atom near the clean slab's middle, which is only 6 Å under its outermost atoms, moved by their initial-state shifts to the mean of that element's atoms there.", "doubt": "The energy of the hole in O was slow to settle, so such a line, and the shifts from it, are less sure.", "binding_energy_eV": {"O 1s": {"r²SCAN": 532.08, "HSE06": 532.0, "PBEsol": 532.34}}, "standard_deviation_of_those_atoms'_levels_in_r²SCAN_eV": {"O": 0.11}, "electronic_permittivity_in_the_slab's_middle_in_r²SCAN": 4.2, "change_of_the_vacuum_level_from_the_clean_face's_in_r²SCAN_eV": 0.94}, "lines": [{"line": "B 1s", "atom": "B1", "which_is": "B in B2H6, bonded to 3 H, and to O of the surface", "atoms_like_it_with_itself": 1, "bond_lengths_ang": {"H": [1.23, 1.23, 1.41], "surface O": [1.4]}, "height_over_the_clean_face's_outermost_heavy_atom_ang": 0.6, "doubt": "Its energy was slow to settle, as La₂O₃'s is without a hole too, and so is a little less sure.", "binding_energy_eV": {"r²SCAN": 193.72, "HSE06": 193.62, "PBEsol": 193.85}, "shifts": [{"from": "free B2H6's B bonded to 4 H and B", "eV": {"r²SCAN": -3.09, "HSE06": -3.03, "PBEsol": -3.15}, "initial-state_part_in_r²SCAN_eV": -1.21, "final-state_part_in_r²SCAN_eV": -1.88}], "in_r²SCAN": {"bader_charge_without_and_with_the_hole_e": [1.97, 0.68], "species'_gain_of_bader_electrons_with_the_hole": 0.51, "correction_for_the_hole's_images_already_included_eV": 3.13}}, {"line": "B 1s", "atom": "B2", "which_is": "B in B2H6, bonded to 4 H", "atoms_like_it_with_itself": 1, "bond_lengths_ang": {"H": [1.2, 1.22, 1.23, 1.3]}, "height_over_the_clean_face's_outermost_heavy_atom_ang": 1.4, "doubt": "Its energy was slow to settle, as La₂O₃'s is without a hole too, and so is a little less sure.", "binding_energy_eV": {"r²SCAN": 192.06, "HSE06": 191.94, "PBEsol": 192.26}, "shifts": [{"from": "free B2H6's B bonded to 4 H and B", "eV": {"r²SCAN": -4.74, "HSE06": -4.7, "PBEsol": -4.75}, "initial-state_part_in_r²SCAN_eV": -2.69, "final-state_part_in_r²SCAN_eV": -2.05}], "in_r²SCAN": {"bader_charge_without_and_with_the_hole_e": [1.75, -0.03], "species'_gain_of_bader_electrons_with_the_hole": 0.2, "correction_for_the_hole's_images_already_included_eV": 3.23}}, {"line": "O 1s", "atom": "O3", "which_is": "surface O bonded to 3 La, and to B of the species", "atoms_like_it_with_itself": 1, "bond_lengths_ang": {"La": [2.46, 2.55, 2.66], "species B": [1.4]}, "height_over_the_clean_face's_outermost_heavy_atom_ang": -0.8, "doubt": "Its energy was slow to settle, as La₂O₃'s is without a hole too, and so is a little less sure.", "binding_energy_eV": {"r²SCAN": 533.83, "HSE06": 533.78, "PBEsol": 533.96}, "shifts": [{"from": "the substrate's own line", "eV": {"r²SCAN": 1.75, "HSE06": 1.78, "PBEsol": 1.62}, "initial-state_part_in_r²SCAN_eV": 0.88, "final-state_part_in_r²SCAN_eV": 0.87}], "in_r²SCAN": {"bader_charge_without_and_with_the_hole_e": [-1.53, -0.91], "correction_for_the_hole's_images_already_included_eV": 2.97}}, {"line": "O 1s", "atom": "O4", "which_is": "surface O bonded to 2 H and 2 La", "atoms_like_it_with_itself": 1, "bond_lengths_ang": {"H": [0.97, 1.04], "La": [2.63, 2.89]}, "hydrogen_bonds": ["donated to O, 1.47 Å from the H"], "height_over_the_clean_face's_outermost_heavy_atom_ang": 0.2, "doubt": "Its energy was slow to settle, as La₂O₃'s is without a hole too, and so is a little less sure.", "binding_energy_eV": {"r²SCAN": 536.39, "HSE06": 536.37, "PBEsol": 536.28}, "shifts": [{"from": "the substrate's own line", "eV": {"r²SCAN": 4.3, "HSE06": 4.36, "PBEsol": 3.94}, "initial-state_part_in_r²SCAN_eV": 2.33, "final-state_part_in_r²SCAN_eV": 1.97}], "in_r²SCAN": {"bader_charge_without_and_with_the_hole_e": [-1.37, -0.84], "correction_for_the_hole's_images_already_included_eV": 3.04}}], "agreement_of_the_functionals": {"shifts_whose_sign_they_agree_on": 4, "shifts_whose_sign_they_disagree_on": 0, "their_mean_span": "0.19 eV, or 5% of the shifts' mean size"}, "clean_face's_top_atoms'_binding_energies_in_r²SCAN_eV": ["O bonded to H and 2 La, 0.0 Å deep: 534.17", "O bonded to H and 3 La, 0.3 Å deep: 534.66", "O bonded to 4 La, 2.4 Å deep: 532.16", "O bonded to 6 La, 3.3 Å deep: 531.82", "O bonded to 5 La, 3.2 Å deep: 531.90"], "structure": {"about": "In Å, with z along the outward normal. The atoms with lines are numbered, and the rest of the species and the slab's nearest atoms follow.", "cell_ang": [[11.786, 0.0, 0.0], [-5.893, 10.207, 0.0], [0.0, 0.0, 25.0]], "atoms": ["B1 0.00 0.00 0.00", "B2 -2.10 0.89 0.85", "O3 0.04 -0.37 -1.35", "O4 -0.18 -3.25 -0.38", "H 0.46 -0.78 0.83", "H -1.33 -0.08 0.47", "H 0.33 1.16 0.26", "H -2.16 1.70 -0.06", "H -1.66 1.35 1.86", "H -3.13 0.26 1.01", "H 0.15 -2.50 0.13", "H -1.22 -3.27 -0.24", "H -3.17 -0.32 -0.63", "H 2.31 0.73 0.07", "H -5.19 0.72 0.06", "H -3.38 3.80 0.00", "La -1.51 -1.87 -2.54", "O -2.64 -3.19 -0.60", "La 0.66 1.96 -2.19", "O 2.63 0.79 -0.83", "La 0.60 -4.91 -2.25", "La 2.34 -1.26 -2.37", "La -3.65 1.92 -2.28", "O -3.23 -0.46 -1.59", "H 0.40 3.86 0.08", "O -3.50 3.99 -0.94", "H -1.44 -5.72 0.04", "H 2.59 -3.76 -0.44", "H -1.48 1.01 -3.53", "O 2.67 -3.45 -1.34", "O -1.48 2.51 -2.94", "O -1.44 -6.00 -0.88", "O -5.52 0.84 -0.83", "O 0.52 4.03 -0.86"]}, "run_times": ["the ground state of a slab in VASP, in PBEsol and then r²SCAN and then HSE06, with its answer to a field (116 atoms): 3,773 s on 16 vCPUs (AMD EPYC).", "a core hole of a slab in VASP, in PBEsol and then r²SCAN and then HSE06, 4 runs (116 atoms): 1,738 to 3,111 s each on 16 vCPUs (AMD EPYC, Intel Xeon)."]}